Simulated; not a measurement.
{"formula": "C11H8O4", "space_group": "P-1", "property": "relaxed structure and formation energy", "method": {"name": "r²SCAN+rVV10", "program": "dft", "known_error": "On molecular and organic crystals with hydrogen in our tests, none with a Hubbard U, it put 14 formation energies 0.1 eV per atom below their measured enthalpies, and made volumes 5% too small, on average. Its competing phases and elements may have used any of our builds. Put on one zero, their energies agreed within 0.13 meV per atom in nine of ten, but about one magnetic run in fifty ended in another state."}, "notes": ["The hull is built from a list of measured and predicted phases of these elements, in the same method. Most of those were relaxed by a learned potential and then loosely by DFT, which in a few left the potential's cell as it was.", "The formation energy leaves out zero-point energy, which matters with so much hydrogen.", "The cohesive energy is relative to free atoms, and not to free molecules.", "An organic compound can lie far above the hull and still keep, since its bonds change only over high barriers.", "The groups are judged by their atoms' distances, and leave out bonds to metals.", "A label such as C1 counts that element's sites, in the structure's order.", "The formation energy is relative to graphite, H₂ molecules and O₂ molecules.", "Our list of phases has no other structure of this formula, so none was compared.", "In a crystal of molecules, the gap in r²SCAN+rVV10 was typically 35 to 45% narrower than by G₀W₀ in our tests."], "structure": {"cell": {"a": 3.776, "b": 9.553, "c": 12.932, "alpha": 110.91, "beta": 91.16, "gamma": 93.71}, "sites": [["C", "2i", 0.0055, 0.1616, 0.2601], ["C", "2i", 0.0405, 0.7816, 0.5295], ["C", "2i", 0.124, 0.8767, 0.6473], ["C", "2i", 0.2433, 0.4372, 0.6011], ["C", "2i", 0.2945, 0.661, 0.0937], ["C", "2i", 0.313, 0.0678, 0.8639], ["C", "2i", 0.3314, 0.0068, 0.6664], ["C", "2i", 0.3687, 0.7549, 0.202], ["C", "2i", 0.3943, 0.1601, 0.9732], ["C", "2i", 0.4105, 0.7042, 0.0066], ["C", "2i", 0.4294, 0.1074, 0.775], ["H", "2i", 0.0006, 0.481, 0.6397], ["H", "2i", 0.1423, 0.5546, 0.0766], ["H", "2i", 0.2714, 0.7268, 0.271], ["H", "2i", 0.2983, 0.1276, 0.0402], ["H", "2i", 0.3482, 0.6315, 0.9212], ["H", "2i", 0.364, 0.3722, 0.6446], ["H", "2i", 0.4263, 0.5289, 0.5997], ["H", "2i", 0.4211, 0.0347, 0.5965], ["O", "2i", 0.1122, 0.9374, 0.845], ["O", "2i", 0.1555, 0.8157, 0.4536], ["O", "2i", 0.1665, 0.343, 0.4863], ["O", "2i", 0.2057, 0.2662, 0.2616]], "relaxed_in": "r²SCAN+rVV10", "before_relaxation": {"source": "a measured one from the Crystallography Open Database", "space_group": "P-1", "cell": {"a": 3.887, "b": 9.782, "c": 13.078, "alpha": 111.57, "beta": 90.83, "gamma": 95.01}, "sites": [["C", "2i", 0.01, 0.1602, 0.2617], ["C", "2i", 0.0375, 0.7815, 0.5284], ["C", "2i", 0.1204, 0.878, 0.646], ["C", "2i", 0.246, 0.4364, 0.6014], ["C", "2i", 0.3016, 0.667, 0.0934], ["C", "2i", 0.3051, 0.0678, 0.8625], ["C", "2i", 0.3225, 0.0052, 0.6661], ["C", "2i", 0.3781, 0.7593, 0.201], ["C", "2i", 0.3856, 0.1585, 0.9712], ["C", "2i", 0.4178, 0.709, 0.0075], ["C", "2i", 0.4207, 0.1058, 0.7749], ["H", "2i", 0.0311, 0.4682, 0.6368], ["H", "2i", 0.1695, 0.5745, 0.0773], ["H", "2i", 0.2943, 0.7314, 0.2591], ["H", "2i", 0.3073, 0.13, 0.0296], ["H", "2i", 0.3604, 0.6452, 0.9334], ["H", "2i", 0.3614, 0.3827, 0.6399], ["H", "2i", 0.3986, 0.5231, 0.6043], ["H", "2i", 0.4022, 0.0285, 0.6055], ["O", "2i", 0.1031, 0.938, 0.8427], ["O", "2i", 0.1511, 0.8138, 0.454], ["O", "2i", 0.1674, 0.3402, 0.4873], ["O", "2i", 0.2039, 0.264, 0.2651]]}}, "values": {"formation_energy_eV_per_atom": -0.314, "energy_above_hull_meV_per_atom": 243, "cohesive_energy_eV_per_atom": 5.31, "band_gap_eV": 2.47, "gap_is_direct": false, "least_direct_gap_eV": 2.79, "density_g_per_cm3": 1.56, "volume_Å3_per_atom": 9.44, "magnetic_order": "none", "covalent_groups_of_non_metals_per_formula_unit": {"C11H8O4": 1}, "dimensions_of_bonding": 0, "is_polar": false, "nearest_neighbours_Å": {"C–H": 1.08, "C–O": 1.21, "C–C": 1.37}, "neighbours": {"C1": "2 O at 1.21 and 1.39 Å and 1 C at 1.46 Å", "C2": "2 O at 1.22 and 1.33 Å (123° apart) and 1 C at 1.48 Å", "C3": "3 C (1 at 1.37, 1 at 1.46 and 1 at 1.48 Å)", "C4": "3 H at 1.09 Å and 1 O at 1.45 Å", "C5, C7, C8, C9 and C10": "1 H at 1.08 to 1.09 Å and 2 C at 1.37 to 1.42 Å (C–C–C 118 to 122°)", "C6": "1 O at 1.36 Å and 2 C at 1.39 and 1.40 Å", "C11": "3 C (1 at 1.40, 1 at 1.41 and 1 at 1.42 Å)", "H1, H2, H3, H4, H5, H6, H7 and H8": "1 C at 1.08 to 1.09 Å", "O1 and O3": "2 C at 1.33 to 1.45 Å (115 to 124° apart)", "O2 and O4": "1 C at 1.21 to 1.22 Å"}, "lowest_mixture_of_other_formulas": [{"formula": "H2O", "space_group": "R-3", "share_of_atoms": 0.522, "formation_energy_eV_per_atom": -1.067, "structure_is_from": "the Materials Project"}, {"formula": "C", "share_of_atoms": 0.478}], "energy_above_that_mixture_meV_per_atom": 243}, "measured": ["Measured at 173 K: a = 3.887 Å, b = 9.782 Å, c = 13.078 Å, α = 111.57°, β = 90.83° and γ = 95.01° (Saeed et al., Acta Crystallographica E, 2012; COD 2236644). The relaxed volume is 5.6% smaller. In the measured cell, the relaxed fractional coordinates put every atom but H within 0.07 Å of its measured place, and every H within 0.21 Å. A measured place of H is often rough, above all where it was found with X-rays, which hardly see H and put it too near the atom that it is bonded to.", "Measured: volume 10.00 Å³/atom (173 K, diffraction)."], "notes_on_the_results": {"notes": ["DFT reaches this structure both by itself and after a learned potential has taken the relaxation's first steps. No distortion of lower symmetry was looked for, except any that an order of spins or orbitals brings, so the crystal may be unstable against one.", "Its volume ends 6% smaller than in the measured structure from which it began. The calculation leaves out thermal and zero-point expansion.", "The strongest bonds, judged by their lengths, form separate C₁₁H₈O₄ groups, and the shortest contact between those is H–H at 2.11 Å. Between atoms other than H it is C–O at 3.18 Å.", "No moments survive from a start with parallel spins.", "The band gap is indirect, from the zone-boundary point k = (0.5, 0, 0) to Γ. The least direct gap lies at a point near k = (−0.01, 0.22, 0.04). Here k is in the reciprocal axes of the conventional cell."]}, "run_times": {"relaxation_and_ground_state": ["The learned potential PET-MAD, first guess at the structure, which DFT may not use (46 atoms): 38 s on 4 vCPUs (AMD EPYC).", "r²SCAN+rVV10 single point, 2 runs (46 atoms, spin-polarised): 10 s (24 k-points) and 16 s (30 k-points) on 16 vCPUs (AMD EPYC).", "r²SCAN+rVV10 relaxation, 4 runs (46 atoms): from 9 s (30 k-points, 2 steps) to 29 s (24 k-points, 14 steps) on 16 vCPUs (AMD EPYC), summing to 81 s.", "r²SCAN+rVV10 single point with band energies, 3 runs (46 atoms, 30 k-points): from 11 s (bands at 45 k-points) to 18 s (bands at 122 k-points) on 16 vCPUs (AMD EPYC), summing to 41 s.", "Together these used 42 vCPU-minutes."]}}